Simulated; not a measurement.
{"material": "NbAl₃ on c-BN(110)", "family": "contacts to nitride semiconductors", "design": {"semiconductor": "c-BN", "face": "(110)", "contact": "NbAl3"}, "name": "NbAl₃ on c-BN(110)", "semiconductor": "c-BN", "semiconductor_face": "(110)", "contact": "NbAl3", "contact_structure": "D0₂₂", "contact_space_group": "I4/mmm", "spin": "none, so any magnetic order is left out", "terminating_element": null, "segregated_element": null, "method": "Periodic cells of alternating semiconductor and contact, each with two interfaces and its own orientation of the contact, which takes the strain. The learned potential PET-MAD chose each cell's endings and arrangement. Our DFT code then relaxed all but the semiconductor's middle in r²SCAN (PAW, 480 eV). A barrier joins r²SCAN's Fermi level to the bulk's HSE06 band edges through the electrostatic potential in that middle, with spin–orbit coupling in the valence edge. It and the interface energy are means of the cell's two interfaces. The interface energy is against the bulk semiconductor and the strained contact, whose strain energy is the learned potential's, at the chemical potentials given, which are in the middle of any range that is left free, and against the pure element for any added atoms. That with no reservoir has each cell at the potentials that favour it least, of those that the two crystals allow. A relaxation has settled once its forces are under 0.12 eV/Å and the next step promises under 0.03 eV, or once they are under 0.35 eV/Å and two steps have gained under 0.03 eV.", "check_against_measurements": {"summary": "This method failed its comparison with measurements on such contacts. Against published electron barriers of 13 contacts on GaN and AlN, it was 1.16 eV off (root mean square), though studies of n-type and p-type layers differ by more than that among themselves. Within one study, the difference between two contacts was 1.00 eV off, which is worse than the 0.42 eV of predicting none. AlGaN₂, BN, most compounds and interface energies are unchecked. That comparison came before the search was made to favour stoichiometric faces, and a rerun of most of its cases was still worse than predicting none. The calculated gaps of GaN and AlN are 3.15 and 5.61 eV, against a measured 3.43 (Liu et al., MRS Proceedings) and 6.02 (Physical Review B 82, 075208, 2010). So these values are this method's, and aren't known to be a real contact's.", "properties": {}}, "notes": ["every interface is clean and at 0 K; the search lets the outer 3 to 4 Å of each crystal mix, which for a reactive metal can take up most or all of the contact, as that may be only 11 Å thick", "the search is short and can miss the lowest arrangement, and the barriers have no image lowering or band bending", "the k-mesh is shifted to leave out the zone's centre, so states at a band's very edge aren't sampled; a negative barrier means that the Fermi level lies in the band, and its size is rough", "VASP supplied the band edges' small steps from the k-mesh to the true extrema, and the spin–orbit shift", "in choosing the cells, any more or less N than a stoichiometric face has was priced at whichever end of the semiconductor's range of chemical potentials favours it least"], "electron_barrier_eV": 2.56, "hole_barrier_eV": 3.22, "hse06_band_gap_eV": 5.78, "interface_energy_J_per_m2": 3.39, "interface_energy_with_no_reservoir_J_per_m2": 3.61, "values_are": "means over the cells", "cells_without_a_result": 0, "barrier_standard_error_eV": 0.21, "barrier_standard_error_is": "from the difference between a cell's two interfaces", "chemical_potentials_against_the_elements_eV": {"B": -1.32, "N": -1.32, "Nb": -0.96, "Al": -0.32}, "cells": [{"contact_face": "(112)", "contact_strains_percent": [0.7, -0.0], "area_angstrom2": 55.4, "formula": "Al36B96N96Nb12", "electron_barrier_eV": 2.54, "hole_barrier_eV": 3.24, "interface_energy_J_per_m2": 3.44, "k_mesh": [6, 4, 1], "largest_force_eV_per_angstrom": 0.339, "relaxation_settled": true, "thickest_mixed_layer_angstrom": 0.0, "contact_atoms": 48, "contact_atoms_over_3.6_angstrom_from_the_semiconductors": 32, "structure_from_the_learned_potential": {"lattice_angstrom": [[5.11, 0.0, 0.0], [0.0, 10.84, 0.0], [0.934, -4.52, 34.45]], "species": ["Al", "Al", "Al", "Al", "Al", "Al", "Nb", "Nb", "Nb", "Al", "Al", "Al", "Nb", "Al", "Al", "Al", "N", "N", "N", "B", "B", "B", "N", "B", "N", "N", "B", "B", "B", "N", "N", "B", "N", "N", "B", "N", "N", "B", "B", "B", "N", "N", "B", "B", "N", "N", "B", "B", "N", "N", "B", "B", "N", "B", "N", "B", "B", "N", "N", "B", "N", "B", "B", "N", "B", "B", "N", "N", "B", "N", "B", "B", "N", "N", "B", "N", "N", "N", "N", "N", "N", "N", "B", "B", "B", "B", "B", "B", "N", "N", "N", "N", "N", "N", "B", "B", "B", "B", "B", "B", "N", "N", "N", "N", "N", "N", "B", "B", "B", "B", "B", "B", "N", "N", "N", "N", "N", "N", "B", "B", "B", "B", "B", "B", "N", "N", "N", "N", "N", "N", "B", "B", "B", "B", "B", "B", "N", "N", "N", "N", "N", "N", "B", "B", "B", "B", "B", "B", "B", "N", "B", "N", "B", "N", "N", "N", "B", "B", "B", "N", "B", "N", "N", "N", "B", "B", "B", "N", "N", "B", "N", "B", "B", "B", "N", "N", "B", "N", "N", "B", "B", "B", "N", "N", "B", "B", "N", "B", "N", "B", "N", "N", "B", "B", "N", "N", "B", "B", "N", "N", "N", "B", "B", "B", "B", "N", "N", "N", "Al", "Al", "Al", "Nb", "Al", "Al", "Al", "Nb", "Nb", "Nb", "Al", "Al", "Al", "Al", "Al", "Al", "Al", "Al", "Al", "Al", "Al", "Al", "Nb", "Nb", "Al", "Al", "Al", "Al", "Al", "Al", "Nb", "Nb"], "cartesian_positions_angstrom": [[1.079, 4.77, -13.871], [3.616, 6.126, -13.883], [1.102, 7.458, -13.819], [3.661, 0.71, -13.818], [1.089, 2.072, -13.79], [1.112, 10.218, -13.762], [3.653, 3.4, -13.745], [3.678, 8.858, -13.636], [5.065, 6.054, -11.652], [2.591, 4.806, -11.642], [0.247, 8.844, -11.544], [2.572, 2.068, -11.525], [5.079, 0.792, -11.485], [2.502, 7.404, -11.45], [2.566, 10.326, -11.438], [0.076, 3.495, -11.428], [5.111, 2.591, -9.627], [2.548, 2.618, -9.59], [5.094, 9.885, -9.58], [3.83, 5.525, -9.543], [1.28, 1.77, -9.535], [3.824, 1.78, -9.523], [2.55, 6.385, -9.524], [1.264, 5.549, -9.513], [2.577, 9.863, -9.521], [5.101, 6.323, -9.487], [1.286, 9.069, -9.44], [3.843, 9.174, -9.289], [2.553, 3.588, -8.354], [3.827, 4.478, -8.368], [1.278, 4.486, -8.363], [5.11, 3.606, -8.344], [1.279, 0.852, -8.293], [3.829, 0.858, -8.285], [0.008, 7.229, -8.27], [1.272, 8.119, -8.263], [3.841, 8.121, -8.267], [2.546, 7.229, -8.261], [-0.002, -0.001, -8.251], [2.558, -0.009, -8.255], [5.107, 2.696, -7.052], [2.552, 2.696, -7.036], [3.831, 5.396, -7.03], [1.283, 5.401, -7.025], [5.112, 6.302, -7.014], [2.557, 6.302, -7.014], [3.826, 1.804, -7.014], [1.281, 1.805, -7.008], [5.113, 9.926, -6.991], [2.552, 9.92, -6.996], [1.277, 9.025, -6.979], [3.834, 9.033, -6.95], [3.832, 4.503, -5.761], [5.11, 3.603, -5.748], [1.278, 4.504, -5.76], [2.556, 3.604, -5.747], [0.002, 7.206, -5.72], [1.275, 0.906, -5.746], [3.836, 0.902, -5.739], [2.556, 7.208, -5.727], [1.28, 8.116, -5.734], [2.548, -0.001, -5.724], [0.01, 0.003, -5.716], [3.832, 8.113, -5.724], [1.277, 5.415, -4.462], [3.836, 5.409, -4.464], [5.108, 2.706, -4.472], [2.557, 2.708, -4.471], [1.279, 1.81, -4.466], [-0.003, 6.313, -4.461], [1.276, 9.037, -4.454], [3.833, 1.809, -4.453], [2.559, 6.312, -4.467], [-0.002, 9.94, -4.462], [3.836, 9.035, -4.451], [2.557, 9.935, -4.461], [3.832, 4.517, -3.194], [3.832, 8.13, -3.194], [3.832, 0.903, -3.194], [1.278, 4.517, -3.194], [1.278, 8.13, -3.194], [1.278, 0.903, -3.194], [0.0, 7.227, -3.194], [0.0, 0.0, -3.194], [0.0, 3.613, -3.194], [2.555, 7.227, -3.194], [2.555, 0.0, -3.194], [2.555, 3.613, -3.194], [0.0, 6.323, -1.916], [0.0, 9.936, -1.916], [0.0, 2.71, -1.916], [2.555, 6.323, -1.916], [2.555, 9.936, -1.916], [2.555, 2.71, -1.916], [1.278, 9.033, -1.916], [1.278, 1.807, -1.916], [1.278, 5.42, -1.916], [3.832, 9.033, -1.916], [3.832, 1.807, -1.916], [3.832, 5.42, -1.916], [1.278, 8.13, -0.639], [1.278, 0.903, -0.639], [1.278, 4.517, -0.639], [3.832, 8.13, -0.639], [3.832, 0.903, -0.639], [3.832, 4.517, -0.639], [2.555, 0.0, -0.639], [2.555, 3.613, -0.639], [2.555, 7.227, -0.639], [5.11, 0.0, -0.639], [5.11, 3.613, -0.639], [5.11, 7.227, -0.639], [2.555, 9.936, 0.639], [2.555, 2.71, 0.639], [2.555, 6.323, 0.639], [0.0, 9.936, 0.639], [0.0, 2.71, 0.639], [0.0, 6.323, 0.639], [3.832, 1.807, 0.639], [3.832, 5.42, 0.639], [3.832, 9.033, 0.639], [1.278, 1.807, 0.639], [1.278, 5.42, 0.639], [1.278, 9.033, 0.639], [3.832, 0.903, 1.916], [3.832, 4.517, 1.916], [3.832, 8.13, 1.916], [1.278, 0.903, 1.916], [1.278, 4.517, 1.916], [1.278, 8.13, 1.916], [0.0, 3.613, 1.916], [0.0, 7.227, 1.916], [0.0, 0.0, 1.916], [2.555, 3.613, 1.916], [2.555, 7.227, 1.916], [2.555, 0.0, 1.916], [0.0, 2.71, 3.194], [0.0, 6.323, 3.194], [0.0, 9.936, 3.194], [2.555, 2.71, 3.194], [2.555, 6.323, 3.194], [2.555, 9.936, 3.194], [1.278, 5.42, 3.194], [1.278, 9.033, 3.194], [1.278, 1.807, 3.194], [3.832, 5.42, 3.194], [3.832, 9.033, 3.194], [3.832, 1.807, 3.194], [-0.001, 7.227, 4.451], [3.83, 8.13, 4.462], [2.553, 0.005, 4.46], [1.274, 8.133, 4.46], [2.552, 7.228, 4.452], [1.276, 4.51, 4.471], [3.833, 4.51, 4.468], [1.274, 0.905, 4.474], [2.556, 3.607, 4.468], [5.109, 3.608, 4.462], [5.107, 0.006, 4.455], [3.829, 0.905, 4.474], [3.831, 9.041, 5.717], [2.554, 9.939, 5.743], [5.111, 6.308, 5.728], [2.556, 6.312, 5.732], [1.275, 9.039, 5.72], [1.281, 5.403, 5.734], [3.834, 5.402, 5.729], [5.105, 9.944, 5.74], [2.56, 2.698, 5.762], [1.274, 1.812, 5.748], [5.102, 2.707, 5.76], [3.835, 1.8, 5.751], [5.112, 7.237, 6.95], [2.557, 7.228, 6.977], [3.833, 8.127, 6.992], [1.28, 8.127, 6.996], [2.554, 0.003, 7.009], [1.28, 4.494, 7.021], [3.834, 4.497, 7.018], [0.006, 0.007, 7.009], [2.56, 3.591, 7.029], [5.112, 3.594, 7.032], [1.282, 0.898, 7.038], [3.833, 0.896, 7.054], [3.836, 9.034, 8.251], [1.286, 5.433, 8.26], [5.1, 6.321, 8.262], [3.828, 5.429, 8.268], [2.562, 6.318, 8.262], [1.276, 9.038, 8.256], [2.56, 9.89, 8.288], [5.108, 9.906, 8.284], [3.84, 1.807, 8.345], [1.278, 1.791, 8.362], [5.116, 2.686, 8.37], [2.557, 2.682, 8.372], [5.098, 7.374, 9.284], [2.544, 7.268, 9.437], [3.844, 4.531, 9.49], [1.256, 8.061, 9.516], [1.287, 4.595, 9.524], [2.573, 3.75, 9.524], [2.554, 10.814, 9.524], [0.006, 10.824, 9.527], [0.007, 3.733, 9.545], [3.842, 8.079, 9.579], [1.283, 0.815, 9.589], [3.83, 0.794, 9.63], [3.757, 1.695, 11.423], [1.27, 8.516, 11.438], [1.348, 5.595, 11.457], [3.861, 9.829, 11.475], [1.254, 0.265, 11.515], [3.59, 7.038, 11.556], [1.246, 3.0, 11.644], [3.889, 4.256, 11.659], [0.169, 7.054, 13.651], [0.178, 1.592, 13.735], [2.726, 8.41, 13.763], [2.739, 0.27, 13.764], [0.178, 9.741, 13.8], [2.75, 5.655, 13.84], [0.24, 4.325, 13.892], [2.757, 2.973, 13.867], [1.622, 7.039, 16.048], [1.63, 1.612, 16.053], [4.206, 8.384, 16.045], [4.227, 2.971, 16.104], [4.224, 5.689, 16.101], [4.198, 0.256, 16.047], [1.693, 4.331, 16.158], [1.665, 9.743, 16.084], [3.173, 4.332, 18.432], [3.142, 9.738, 18.363], [0.569, 5.68, 18.41], [0.544, 0.253, 18.332], [0.562, 2.975, 18.384], [0.558, 8.386, 18.365], [3.089, 1.618, 18.314], [3.099, 7.034, 18.345]]}, "structure_relaxed_in_r2scan": {"lattice_angstrom": [[5.11, 0.0, 0.0], [0.0, 10.84, 0.0], [0.922, -4.516, 34.392]], "species": ["Al", "Al", "Al", "Al", "Al", "Al", "Nb", "Nb", "Nb", "Al", "Al", "Al", "Nb", "Al", "Al", "Al", "N", "N", "N", "B", "B", "B", "N", "B", "N", "N", "B", "B", "B", "N", "N", "B", "N", "N", "B", "N", "N", "B", "B", "B", "N", "N", "B", "B", "N", "N", "B", "B", "N", "N", "B", "B", "N", "B", "N", "B", "B", "N", "N", "B", "N", "B", "B", "N", "B", "B", "N", "N", "B", "N", "B", "B", "N", "N", "B", "N", "N", "N", "N", "N", "N", "N", "B", "B", "B", "B", "B", "B", "N", "N", "N", "N", "N", "N", "B", "B", "B", "B", "B", "B", "N", "N", "N", "N", "N", "N", "B", "B", "B", "B", "B", "B", "N", "N", "N", "N", "N", "N", "B", "B", "B", "B", "B", "B", "N", "N", "N", "N", "N", "N", "B", "B", "B", "B", "B", "B", "N", "N", "N", "N", "N", "N", "B", "B", "B", "B", "B", "B", "B", "N", "B", "N", "B", "N", "N", "N", "B", "B", "B", "N", "B", "N", "N", "N", "B", "B", "B", "N", "N", "B", "N", "B", "B", "B", "N", "N", "B", "N", "N", "B", "B", "B", "N", "N", "B", "B", "N", "B", "N", "B", "N", "N", "B", "B", "N", "N", "B", "B", "N", "N", "N", "B", "B", "B", "B", "N", "N", "N", "Al", "Al", "Al", "Nb", "Al", "Al", "Al", "Nb", "Nb", "Nb", "Al", "Al", "Al", "Al", "Al", "Al", "Al", "Al", "Al", "Al", "Al", "Al", "Nb", "Nb", "Al", "Al", "Al", "Al", "Al", "Al", "Nb", "Nb"], "cartesian_positions_angstrom": [[1.07, 4.803, -13.84], [3.63, 6.187, -13.84], [1.102, 7.507, -13.749], [3.721, 0.759, -13.783], [1.089, 2.119, -13.761], [1.119, 10.248, -13.73], [3.65, 3.442, -13.746], [3.646, 8.924, -13.659], [5.063, 6.056, -11.648], [2.571, 4.859, -11.655], [0.245, 8.846, -11.512], [2.568, 2.116, -11.535], [5.11, 0.853, -11.414], [2.481, 7.433, -11.28], [2.568, 10.336, -11.405], [0.039, 3.523, -11.413], [5.102, 2.567, -9.652], [2.549, 2.617, -9.584], [5.106, 9.915, -9.594], [3.824, 5.545, -9.58], [1.288, 1.79, -9.514], [3.81, 1.797, -9.508], [2.539, 6.401, -9.506], [1.254, 5.563, -9.544], [2.59, 9.912, -9.507], [5.098, 6.346, -9.489], [1.322, 9.066, -9.531], [3.847, 9.182, -9.33], [2.546, 3.611, -8.372], [3.823, 4.491, -8.368], [1.268, 4.497, -8.368], [5.103, 3.622, -8.351], [1.277, 0.869, -8.289], [3.834, 0.877, -8.281], [0.011, 7.258, -8.302], [1.28, 8.151, -8.272], [3.841, 8.142, -8.271], [2.543, 7.248, -8.274], [0.004, -0.0, -8.282], [2.558, -0.001, -8.277], [5.109, 2.715, -7.052], [2.556, 2.717, -7.039], [3.831, 5.421, -7.049], [1.272, 5.422, -7.041], [5.108, 6.326, -7.019], [2.553, 6.323, -7.013], [3.831, 1.815, -7.023], [1.281, 1.818, -7.028], [5.11, 9.943, -6.997], [2.557, 9.944, -6.989], [1.279, 9.044, -7.004], [3.834, 9.049, -6.977], [3.831, 4.517, -5.764], [5.108, 3.62, -5.762], [1.274, 4.52, -5.761], [2.551, 3.619, -5.76], [0.001, 7.223, -5.74], [1.275, 0.92, -5.745], [3.831, 0.917, -5.738], [2.552, 7.222, -5.739], [1.278, 8.131, -5.739], [2.552, 0.012, -5.732], [0.0, 0.017, -5.736], [3.831, 8.13, -5.734], [1.274, 5.421, -4.471], [3.83, 5.418, -4.473], [5.109, 2.716, -4.477], [2.553, 2.715, -4.474], [1.276, 1.814, -4.468], [-0.004, 6.32, -4.469], [1.274, 9.034, -4.465], [3.831, 1.816, -4.466], [2.553, 6.32, -4.47], [-0.001, 9.943, -4.468], [3.835, 9.035, -4.46], [2.555, 9.937, -4.465], [3.832, 4.517, -3.194], [3.832, 8.13, -3.194], [3.832, 0.903, -3.194], [1.278, 4.517, -3.194], [1.278, 8.13, -3.194], [1.278, 0.903, -3.194], [0.0, 7.227, -3.194], [0.0, 0.0, -3.194], [0.0, 3.613, -3.194], [2.555, 7.227, -3.194], [2.555, 0.0, -3.194], [2.555, 3.613, -3.194], [0.0, 6.323, -1.916], [0.0, 9.936, -1.916], [0.0, 2.71, -1.916], [2.555, 6.323, -1.916], [2.555, 9.936, -1.916], [2.555, 2.71, -1.916], [1.278, 9.033, -1.916], [1.278, 1.807, -1.916], [1.278, 5.42, -1.916], [3.832, 9.033, -1.916], [3.832, 1.807, -1.916], [3.832, 5.42, -1.916], [1.278, 8.13, -0.639], [1.278, 0.903, -0.639], [1.278, 4.517, -0.639], [3.832, 8.13, -0.639], [3.832, 0.903, -0.639], [3.832, 4.517, -0.639], [2.555, 0.0, -0.639], [2.555, 3.613, -0.639], [2.555, 7.227, -0.639], [5.11, 0.0, -0.639], [5.11, 3.613, -0.639], [5.11, 7.227, -0.639], [2.555, 9.936, 0.639], [2.555, 2.71, 0.639], [2.555, 6.323, 0.639], [0.0, 9.936, 0.639], [0.0, 2.71, 0.639], [0.0, 6.323, 0.639], [3.832, 1.807, 0.639], [3.832, 5.42, 0.639], [3.832, 9.033, 0.639], [1.278, 1.807, 0.639], [1.278, 5.42, 0.639], [1.278, 9.033, 0.639], [3.832, 0.903, 1.916], [3.832, 4.517, 1.916], [3.832, 8.13, 1.916], [1.278, 0.903, 1.916], [1.278, 4.517, 1.916], [1.278, 8.13, 1.916], [0.0, 3.613, 1.916], [0.0, 7.227, 1.916], [0.0, 0.0, 1.916], [2.555, 3.613, 1.916], [2.555, 7.227, 1.916], [2.555, 0.0, 1.916], [0.0, 2.71, 3.194], [0.0, 6.323, 3.194], [0.0, 9.936, 3.194], [2.555, 2.71, 3.194], [2.555, 6.323, 3.194], [2.555, 9.936, 3.194], [1.278, 5.42, 3.194], [1.278, 9.033, 3.194], [1.278, 1.807, 3.194], [3.832, 5.42, 3.194], [3.832, 9.033, 3.194], [3.832, 1.807, 3.194], [0.001, 7.228, 4.463], [3.834, 8.134, 4.468], [2.564, 0.002, 4.472], [1.283, 8.129, 4.463], [2.56, 7.223, 4.468], [1.281, 4.515, 4.468], [3.835, 4.506, 4.464], [1.287, 0.904, 4.471], [2.555, 3.609, 4.474], [5.116, 3.61, 4.474], [5.116, 0.005, 4.469], [3.839, 0.907, 4.475], [3.839, 9.042, 5.739], [2.56, 9.939, 5.743], [5.107, 6.32, 5.736], [2.557, 6.311, 5.736], [1.28, 9.038, 5.734], [1.276, 5.411, 5.741], [3.834, 5.406, 5.738], [5.115, 9.947, 5.742], [2.566, 2.698, 5.757], [1.283, 1.805, 5.76], [5.114, 2.704, 5.76], [3.842, 1.802, 5.766], [5.106, 7.241, 6.978], [2.55, 7.23, 6.998], [3.827, 8.13, 7.002], [1.274, 8.134, 6.994], [2.549, -0.001, 7.026], [1.275, 4.512, 7.018], [3.826, 4.514, 7.021], [0.001, 0.008, 7.023], [2.554, 3.608, 7.034], [5.105, 3.611, 7.042], [1.28, 0.906, 7.042], [3.827, 0.9, 7.057], [3.828, 9.034, 8.281], [1.288, 5.446, 8.273], [5.099, 6.338, 8.274], [3.821, 5.453, 8.299], [2.552, 6.347, 8.274], [1.27, 9.037, 8.275], [2.555, 9.902, 8.295], [5.104, 9.915, 8.283], [3.838, 1.819, 8.348], [1.282, 1.807, 8.371], [5.116, 2.691, 8.367], [2.56, 2.693, 8.368], [5.096, 7.382, 9.331], [2.511, 7.263, 9.532], [3.844, 4.544, 9.489], [1.244, 8.111, 9.507], [1.295, 4.599, 9.505], [2.579, 3.76, 9.544], [2.545, 10.829, 9.515], [0.023, 10.836, 9.507], [0.008, 3.744, 9.58], [3.835, 8.112, 9.594], [1.285, 0.817, 9.584], [3.841, 0.768, 9.65], [3.794, 1.723, 11.409], [1.267, 8.528, 11.407], [1.352, 5.629, 11.286], [3.832, 9.889, 11.41], [1.262, 0.311, 11.53], [3.588, 7.041, 11.52], [1.261, 3.057, 11.654], [3.882, 4.255, 11.65], [0.19, 7.12, 13.673], [0.181, 1.637, 13.735], [2.714, 8.442, 13.735], [2.739, 0.316, 13.744], [0.11, 9.792, 13.774], [2.738, 5.704, 13.768], [0.205, 4.385, 13.848], [2.763, 3.003, 13.838], [1.628, 7.081, 16.031], [1.648, 1.663, 16.03], [4.192, 8.43, 16.028], [4.213, 3.026, 16.089], [4.201, 5.745, 16.064], [4.187, 0.302, 16.036], [1.659, 4.377, 16.099], [1.643, 9.79, 16.047], [3.136, 4.377, 18.387], [3.1, 9.785, 18.337], [0.562, 5.724, 18.366], [0.543, 0.311, 18.3], [0.566, 3.037, 18.36], [0.556, 8.43, 18.326], [3.101, 1.666, 18.305], [3.106, 7.08, 18.335]]}}, {"contact_face": "(101)", "contact_strains_percent": [3.9, -1.3], "area_angstrom2": 36.9, "formula": "Al26B64N65Nb8", "electron_barrier_eV": 2.58, "hole_barrier_eV": 3.2, "interface_energy_J_per_m2": 3.35, "rough_electron_barriers_at_the_semiconductors_upper_and_lower_faces_from_the_field_in_its_middle_eV": [2.16, 3.0], "k_mesh": [6, 4, 1], "largest_force_eV_per_angstrom": 0.214, "relaxation_settled": true, "thickest_mixed_layer_angstrom": 0.1, "contact_atoms": 34, "contact_atoms_over_3.6_angstrom_from_the_semiconductors": 21, "structure_from_the_learned_potential": {"lattice_angstrom": [[-5.11, 0.0, 0.0], [-2.555, -7.227, 0.0], [-1.329, 3.013, 36.056]], "species": ["Nb", "Nb", "Al", "Al", "Al", "Al", "Al", "N", "Al", "B", "N", "N", "N", "N", "B", "B", "B", "N", "B", "N", "N", "B", "B", "N", "B", "B", "N", "N", "N", "N", "B", "B", "B", "N", "B", "B", "B", "B", "N", "N", "N", "B", "N", "N", "B", "N", "B", "B", "N", "N", "N", "N", "N", "B", "B", "B", "B", "N", "N", "N", "N", "B", "B", "B", "B", "N", "N", "N", "N", "B", "B", "B", "B", "N", "N", "N", "N", "B", "B", "B", "B", "N", "N", "N", "N", "B", "B", "B", "B", "N", "N", "N", "N", "B", "B", "B", "B", "B", "N", "B", "B", "B", "N", "N", "N", "N", "N", "B", "B", "N", "N", "B", "B", "B", "B", "B", "B", "N", "N", "N", "N", "B", "N", "B", "B", "N", "N", "B", "N", "B", "B", "B", "N", "N", "B", "N", "N", "Al", "Al", "Nb", "Nb", "Al", "Al", "Al", "Al", "Al", "Al", "Nb", "Nb", "Al", "Al", "Al", "Al", "Al", "Al", "Nb", "Nb", "Al", "Al", "Al", "Al", "Al", "Al"], "cartesian_positions_angstrom": [[-5.697, -4.205, -13.791], [-4.332, -0.622, -13.788], [-1.696, -1.718, -12.979], [-3.02, -5.224, -12.76], [-4.054, -2.772, -12.188], [-5.398, -6.288, -12.035], [-0.097, -0.265, -11.272], [-3.771, -6.053, -11.089], [-1.32, -3.655, -11.064], [-3.821, -5.363, -9.728], [-5.149, -4.543, -9.574], [-2.497, -4.536, -9.579], [-5.094, -0.968, -9.544], [-2.569, -0.967, -9.541], [-1.306, -1.771, -9.506], [-3.802, -1.673, -9.346], [-6.38, -5.279, -9.303], [-3.831, -6.333, -8.366], [-5.081, -7.239, -8.324], [-3.831, -2.761, -8.325], [-6.383, -6.354, -8.301], [-2.578, -7.221, -8.289], [-5.112, -3.626, -8.293], [-1.267, -2.738, -8.289], [-2.539, -3.628, -8.288], [-3.829, -5.437, -7.048], [-5.108, -0.905, -7.018], [-2.555, -4.529, -7.018], [-5.105, -4.53, -7.026], [-2.548, -0.903, -7.02], [-1.274, -1.803, -6.999], [-3.825, -1.801, -6.988], [-6.385, -5.412, -6.975], [-3.833, -6.334, -5.754], [-2.556, -7.232, -5.737], [-2.554, -3.625, -5.735], [-5.106, -7.236, -5.738], [-5.104, -3.62, -5.741], [-3.828, -2.719, -5.746], [-1.277, -2.719, -5.738], [-6.386, -6.334, -5.744], [-3.831, -5.422, -4.466], [-2.557, -4.519, -4.465], [-5.108, -4.519, -4.471], [-1.276, -1.813, -4.455], [-5.11, -0.912, -4.474], [-3.831, -1.814, -4.461], [-6.387, -5.418, -4.464], [-2.555, -0.913, -4.472], [-6.387, -6.323, -3.194], [-3.832, -6.323, -3.194], [-3.832, -2.71, -3.194], [-1.278, -2.71, -3.194], [-5.11, -3.613, -3.194], [-2.555, -3.613, -3.194], [-2.555, 0.0, -3.194], [0.0, 0.0, -3.194], [-5.11, -4.517, -1.916], [-2.555, -4.517, -1.916], [-2.555, -0.903, -1.916], [-5.11, -0.903, -1.916], [-3.832, -1.807, -1.916], [-1.278, -1.807, -1.916], [-3.832, -5.42, -1.916], [-6.387, -5.42, -1.916], [-3.832, -2.71, -0.639], [-1.278, -2.71, -0.639], [-3.832, -6.323, -0.639], [-6.387, -6.323, -0.639], [-2.555, 0.0, -0.639], [0.0, 0.0, -0.639], [-2.555, -3.613, -0.639], [-5.11, -3.613, -0.639], [-2.555, -0.903, 0.639], [-5.11, -0.903, 0.639], [-2.555, -4.517, 0.639], [-5.11, -4.517, 0.639], [-3.832, -5.42, 0.639], [-6.387, -5.42, 0.639], [-1.278, -1.807, 0.639], [-3.832, -1.807, 0.639], [-3.832, -6.323, 1.916], [-6.387, -6.323, 1.916], [-1.278, -2.71, 1.916], [-3.832, -2.71, 1.916], [-2.555, -3.613, 1.916], [-5.11, -3.613, 1.916], [0.0, 0.0, 1.916], [-2.555, 0.0, 1.916], [-2.555, -4.517, 3.194], [-5.11, -4.517, 3.194], [-5.11, -0.903, 3.194], [-2.555, -0.903, 3.194], [-1.278, -1.807, 3.194], [-3.832, -1.807, 3.194], [-6.387, -5.42, 3.194], [-3.832, -5.42, 3.194], [-5.109, -3.616, 4.457], [-1.279, -2.716, 4.472], [-2.558, -7.227, 4.46], [-2.556, -3.617, 4.461], [-5.109, -7.221, 4.458], [-3.833, -2.714, 4.474], [-6.391, -6.329, 4.474], [-3.832, -6.327, 4.471], [-5.115, -0.91, 5.745], [-5.111, -4.526, 5.741], [-1.28, -1.809, 5.73], [-6.391, -5.425, 5.731], [-2.556, -0.912, 5.742], [-2.554, -4.523, 5.746], [-3.835, -1.805, 5.732], [-3.828, -5.428, 5.739], [-5.111, -3.604, 6.968], [-5.107, -7.228, 7.001], [-7.668, -7.236, 7.012], [-2.552, -3.621, 7.003], [-6.391, -6.336, 7.008], [-1.28, -2.714, 7.02], [-3.83, -6.335, 7.027], [-3.83, -2.718, 7.023], [-6.406, -5.442, 8.271], [-5.108, -4.56, 8.294], [-1.274, -1.801, 8.289], [-3.827, -1.803, 8.294], [-5.106, -0.933, 8.318], [-2.56, -4.542, 8.305], [-3.822, -5.438, 8.306], [-2.555, -0.944, 8.344], [-5.093, -3.512, 9.299], [-5.09, -7.12, 9.472], [-2.537, -3.608, 9.505], [-6.389, -6.357, 9.504], [-3.84, -6.347, 9.541], [-2.587, -7.186, 9.567], [-1.235, -2.78, 9.571], [-3.849, -2.778, 9.597], [-5.133, -1.889, 11.069], [-6.463, -5.638, 11.227], [-2.472, -3.042, 11.749], [-3.794, -6.78, 11.804], [-4.975, -4.088, 12.654], [-3.678, -0.501, 12.748], [-2.504, -5.138, 13.566], [-1.113, -1.578, 13.579], [-3.637, -2.609, 14.439], [-4.928, -6.203, 14.426], [-6.136, -3.659, 15.284], [-4.852, -0.027, 15.307], [-2.241, -1.072, 16.178], [-3.523, -4.694, 16.185], [-4.753, -2.138, 17.043], [-6.018, -5.75, 17.052], [-2.141, -3.197, 17.909], [-3.409, -6.807, 17.916], [-4.626, -4.229, 18.793], [-3.356, -0.637, 18.792], [-0.754, -1.677, 19.656], [-1.996, -5.272, 19.675], [-3.238, -2.743, 20.541], [-4.504, -6.344, 20.51], [-5.733, -3.74, 21.438], [-4.478, -0.191, 21.362]]}, "structure_relaxed_in_r2scan": {"lattice_angstrom": [[-5.11, 0.0, 0.0], [-2.555, -7.227, 0.0], [-1.399, 3.051, 35.976]], "species": ["Nb", "Nb", "Al", "Al", "Al", "Al", "Al", "N", "Al", "B", "N", "N", "N", "N", "B", "B", "B", "N", "B", "N", "N", "B", "B", "N", "B", "B", "N", "N", "N", "N", "B", "B", "B", "N", "B", "B", "B", "B", "N", "N", "N", "B", "N", "N", "B", "N", "B", "B", "N", "N", "N", "N", "N", "B", "B", "B", "B", "N", "N", "N", "N", "B", "B", "B", "B", "N", "N", "N", "N", "B", "B", "B", "B", "N", "N", "N", "N", "B", "B", "B", "B", "N", "N", "N", "N", "B", "B", "B", "B", "N", "N", "N", "N", "B", "B", "B", "B", "B", "N", "B", "B", "B", "N", "N", "N", "N", "N", "B", "B", "N", "N", "B", "B", "B", "B", "B", "B", "N", "N", "N", "N", "B", "N", "B", "B", "N", "N", "B", "N", "B", "B", "B", "N", "N", "B", "N", "N", "Al", "Al", "Nb", "Nb", "Al", "Al", "Al", "Al", "Al", "Al", "Nb", "Nb", "Al", "Al", "Al", "Al", "Al", "Al", "Nb", "Nb", "Al", "Al", "Al", "Al", "Al", "Al"], "cartesian_positions_angstrom": [[-5.708, -4.16, -13.723], [-4.345, -0.578, -13.738], [-1.68, -1.682, -12.907], [-3.044, -5.198, -12.724], [-4.056, -2.675, -11.976], [-5.385, -6.298, -12.0], [-0.129, -0.262, -11.245], [-3.763, -6.014, -11.08], [-1.298, -3.632, -10.969], [-3.822, -5.347, -9.717], [-5.161, -4.533, -9.565], [-2.491, -4.519, -9.567], [-5.11, -0.929, -9.518], [-2.579, -0.94, -9.544], [-1.315, -1.726, -9.529], [-3.816, -1.73, -9.508], [-6.383, -5.266, -9.265], [-3.834, -6.313, -8.344], [-5.097, -7.23, -8.346], [-3.83, -2.736, -8.33], [-6.391, -6.348, -8.29], [-2.579, -7.214, -8.305], [-5.11, -3.601, -8.305], [-1.274, -2.716, -8.291], [-2.546, -3.597, -8.303], [-3.835, -5.42, -7.05], [-5.111, -0.9, -7.013], [-2.557, -4.511, -7.016], [-5.112, -4.512, -7.013], [-2.553, -0.9, -7.014], [-1.279, -1.797, -7.02], [-3.83, -1.798, -7.031], [-6.389, -5.407, -6.987], [-3.834, -6.321, -5.753], [-2.56, -7.224, -5.747], [-2.556, -3.608, -5.743], [-5.109, -7.223, -5.75], [-5.107, -3.607, -5.743], [-3.832, -2.702, -5.748], [-1.276, -2.708, -5.743], [-6.39, -6.319, -5.738], [-3.835, -5.42, -4.476], [-2.557, -4.517, -4.467], [-5.111, -4.515, -4.467], [-1.278, -1.804, -4.47], [-5.111, -0.9, -4.467], [-3.832, -1.8, -4.47], [-6.388, -5.417, -4.465], [-2.554, -0.9, -4.468], [-6.387, -6.323, -3.194], [-3.832, -6.323, -3.194], [-3.832, -2.71, -3.194], [-1.278, -2.71, -3.194], [-5.11, -3.613, -3.194], [-2.555, -3.613, -3.194], [-2.555, 0.0, -3.194], [0.0, 0.0, -3.194], [-5.11, -4.517, -1.916], [-2.555, -4.517, -1.916], [-2.555, -0.903, -1.916], [-5.11, -0.903, -1.916], [-3.832, -1.807, -1.916], [-1.278, -1.807, -1.916], [-3.832, -5.42, -1.916], [-6.387, -5.42, -1.916], [-3.832, -2.71, -0.639], [-1.278, -2.71, -0.639], [-3.832, -6.323, -0.639], [-6.387, -6.323, -0.639], [-2.555, 0.0, -0.639], [0.0, 0.0, -0.639], [-2.555, -3.613, -0.639], [-5.11, -3.613, -0.639], [-2.555, -0.903, 0.639], [-5.11, -0.903, 0.639], [-2.555, -4.517, 0.639], [-5.11, -4.517, 0.639], [-3.832, -5.42, 0.639], [-6.387, -5.42, 0.639], [-1.278, -1.807, 0.639], [-3.832, -1.807, 0.639], [-3.832, -6.323, 1.916], [-6.387, -6.323, 1.916], [-1.278, -2.71, 1.916], [-3.832, -2.71, 1.916], [-2.555, -3.613, 1.916], [-5.11, -3.613, 1.916], [0.0, 0.0, 1.916], [-2.555, 0.0, 1.916], [-2.555, -4.517, 3.194], [-5.11, -4.517, 3.194], [-5.11, -0.903, 3.194], [-2.555, -0.903, 3.194], [-1.278, -1.807, 3.194], [-3.832, -1.807, 3.194], [-6.387, -5.42, 3.194], [-3.832, -5.42, 3.194], [-5.11, -3.615, 4.465], [-1.277, -2.711, 4.47], [-2.558, -7.23, 4.468], [-2.556, -3.612, 4.466], [-5.112, -7.226, 4.468], [-3.834, -2.71, 4.474], [-6.391, -6.325, 4.467], [-3.834, -6.325, 4.472], [-5.113, -0.911, 5.746], [-5.11, -4.524, 5.743], [-1.282, -1.81, 5.746], [-6.391, -5.429, 5.741], [-2.557, -0.908, 5.75], [-2.557, -4.521, 5.745], [-3.833, -1.808, 5.751], [-3.832, -5.43, 5.751], [-5.111, -3.605, 6.986], [-5.111, -7.232, 7.028], [-7.668, -7.234, 7.024], [-2.556, -3.617, 7.022], [-6.39, -6.332, 7.013], [-1.279, -2.714, 7.024], [-3.834, -6.332, 7.03], [-3.833, -2.714, 7.033], [-6.401, -5.433, 8.283], [-5.11, -4.534, 8.286], [-1.278, -1.79, 8.309], [-3.826, -1.791, 8.326], [-5.111, -0.916, 8.317], [-2.552, -4.525, 8.31], [-3.826, -5.414, 8.325], [-2.556, -0.923, 8.352], [-5.097, -3.504, 9.317], [-5.099, -7.114, 9.539], [-2.528, -3.612, 9.548], [-6.398, -6.329, 9.501], [-3.854, -6.324, 9.523], [-2.597, -7.144, 9.566], [-1.229, -2.753, 9.558], [-3.853, -2.769, 9.61], [-5.213, -1.791, 11.028], [-6.533, -5.48, 11.18], [-2.571, -2.976, 11.756], [-3.853, -6.677, 11.749], [-5.058, -3.982, 12.686], [-3.752, -0.392, 12.726], [-2.588, -5.057, 13.566], [-1.192, -1.47, 13.554], [-3.707, -2.521, 14.456], [-4.992, -6.133, 14.449], [-6.207, -3.575, 15.269], [-4.918, 0.046, 15.292], [-2.314, -0.994, 16.184], [-3.593, -4.612, 16.196], [-4.84, -2.054, 17.053], [-6.112, -5.661, 17.059], [-2.217, -3.115, 17.92], [-3.485, -6.731, 17.919], [-4.7, -4.157, 18.784], [-3.432, -0.554, 18.777], [-0.834, -1.591, 19.663], [-2.074, -5.203, 19.674], [-3.333, -2.642, 20.544], [-4.594, -6.271, 20.507], [-5.818, -3.65, 21.427], [-4.587, -0.105, 21.405]]}}], "notes_on_the_results": {"notes": ["the search could add or remove atoms at the chemical potentials given, as if from a reservoir, and the interface energy includes what that gained; had the two crystals been their only source, with pure elements left over, the same cells would give 3.61 J/m², or less if those elements reacted in turn"]}, "run_times": ["structure search with the learned potential PET-MAD, 4 runs (163 to 240 atoms): 876 to 1,239 s each on 16 vCPUs (Intel Xeon).", "r²SCAN relaxation in our DFT code, 2 runs (163 to 240 atoms): 399 to 634 s each on 16 vCPUs (Intel Xeon).", "r²SCAN single point in our DFT code (240 atoms): 450 s on 16 vCPUs (AMD EPYC).", "r²SCAN single point in our DFT code (163 atoms): 267 s on 16 vCPUs (Intel Xeon)."]}